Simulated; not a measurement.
{"formula": "Tl3PO3S", "space_group": "P6_3", "property": "Bader charges", "method": {"name": "r²SCAN+rVV10, with Bader's analysis of the density", "program": "our DFT code", "known_error": "In our tests on over 100 crystals, our DFT code's and VASP's mean charges of an element differed by 0.01 e in the median, and by about 0.3 e at most, in perchlorates, where our DFT code's match a calculation with all the electrons."}, "notes": ["A Bader charge is not an oxidation state: in a salt it's usually smaller, and in an alloy it also counts how the atoms share the space.", "Our own script averages the atoms' charges, and gives any maximum of the density on a bond between two like atoms of a non-metal or metalloid to those atoms.", "The values leave out spin–orbit coupling.", "The remaining notes are on the crystal's structure and ground state.", "The gap in r²SCAN+rVV10 is typically 20 to 30% too narrow, by our tests.", "With spin–orbit coupling a gap in r²SCAN+rVV10 is usually too narrow, so it needn't be nearer the real one than the gap without."], "values": {"mean_charges_e": {"Tl": 0.67, "P": 3.43, "O": -1.5, "S": -0.95}, "mean_basin_volumes_Å3": {"Tl": 32.3, "P": 4.1, "O": 15.5, "S": 26.0}}, "structure": {"cell": {"a": 8.413, "c": 5.664}, "sites": [["Tl", "6c", 0.07, 0.3277, 0], ["P", "2b", "1/3", "2/3", 0.6035], ["O", "6c", 0.1328, 0.5657, 0.6867], ["S", "2b", "1/3", "2/3", 0.2359]], "relaxed_in": "r²SCAN+rVV10", "starting_structure": "a calculated one, made by putting other elements into a structure from the Materials Project or the Crystallography Open Database and relaxing it with the learned potential PET-OMat"}, "ground_state": {"method": "r²SCAN+rVV10", "program": "our DFT code", "energy_above_hull_meV_per_atom": 44, "magnetic_order": "none"}, "run_times": {"this_property": ["Our DFT code, r²SCAN+rVV10 single point with Bader charges (16 atoms, 175 k-points): 10 s on 16 vCPUs (Intel Xeon)."]}}